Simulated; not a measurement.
{"formula": "Ba2AlSiP", "space_group": "P2_1/m", "property": "electric field gradients and quadrupole couplings", "method": {"name": "r²SCAN+rVV10", "program": "dft", "known_error": "In our tests on 74 crystals, 83 quadrupole couplings of various elements lay typically 10% from the measured ones, and within 25% four times in five, though small ones can be far off."}, "notes": ["The gradients are for atoms at rest. Vzz is the tensor's principal value of largest size. A coupling is the size of eQVzz/h, for the isotope's tabulated quadrupole moment Q (Stone, IAEA, INDC(NDS)-0833, 2021). A site's number counts its element's sites in the structure's order."], "caution": "The crystal's structure or ground state is in some doubt; see the notes after the results.", "values": {"sites": {"Ba1": {"Vzz_1e21_V_per_m2": 10.8, "asymmetry": 0.52, "isotope": "137Ba", "quadrupole_coupling_size_MHz": 61.4, "highest_NQR_line_MHz": 32.1}, "Ba2": {"Vzz_1e21_V_per_m2": -5.58, "asymmetry": 0.3, "isotope": "137Ba", "quadrupole_coupling_size_MHz": 31.8, "highest_NQR_line_MHz": 16.2}, "Al": {"Vzz_1e21_V_per_m2": 4.67, "asymmetry": 0.24, "Vzz_axis": "along c", "isotope": "27Al", "quadrupole_coupling_size_MHz": 16.6, "highest_NQR_line_MHz": 4.91}, "Si": {"Vzz_1e21_V_per_m2": 1.0, "asymmetry": 0.54}, "P": {"Vzz_1e21_V_per_m2": -3.52, "asymmetry": 0.3}}}, "structure": {"cell": {"a": 7.859, "b": 4.34, "c": 9.876, "beta": 107.37}, "sites": [["Ba", "2e", 0.1886, 0.25, 0.4067], ["Ba", "2e", 0.2297, 0.25, 0.9561], ["Al", "2e", 0.5164, 0.25, 0.7372], ["Si", "2e", 0.6547, 0.25, 0.2991], ["P", "2e", 0.8206, 0.25, 0.8242]], "relaxed_in": "r²SCAN+rVV10", "starting_structure": "a calculated one from the Alexandria database"}, "ground_state": {"method": "r²SCAN+rVV10", "program": "dft", "energy_above_hull_meV_per_atom": 80, "magnetic_order": "none"}, "notes_on_the_results": {"notes": ["By Löwdin's projections, Al's p orbital along the axis of Vzz holds 0.60 electrons, and the two across it 0.70 each on average. These counts move charge from anions to cations, so they compare only between sites with like neighbours, and to about 0.03 electron. In our tests an imbalance of under 0.2 electron followed the gradient poorly.", "The remaining notes are on the crystal's structure and ground state.", "In r²SCAN+rVV10, a gap as narrow as this crystal's is often half the real one, or less."]}, "run_times": {"this_property": ["r²SCAN+rVV10 single point with electric field gradients (10 atoms, 120 k-points): 7 s on 16 vCPUs (AMD EPYC).", "r²SCAN+rVV10 single point (10 atoms, 120 k-points): 10 s on 16 vCPUs (AMD EPYC).", "Together these used 4.5 vCPU-minutes."]}}